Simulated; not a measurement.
{"formula": "Na2Li2MnO4", "space_group": "C2/m", "property": "relaxed structure and formation energy", "method": {"name": "r²SCAN+U (U = 1.7 eV on Mn)", "program": "dft", "known_error": "On oxides and halides with a U in our tests, it missed measured formation enthalpies by 0.03 eV per atom and volumes by 1% on average. Its competing phases and elements may have used any of our builds. Put on one zero, their energies agreed within 0.13 meV per atom in nine of ten, but about one magnetic run in fifty ended in another state."}, "notes": ["A learned potential took the relaxation's first steps, and DFT finished it. No distortion of lower symmetry was looked for, except any that an order of spins or orbitals brings, so the crystal may be unstable against one.", "The hull is built from a list of measured and predicted phases of these elements, in the same method. Most of those were relaxed by a learned potential and then loosely by DFT, which in a few left the potential's cell as it was.", "The energies of the metals with a U, and of O₂, F₂ and Cl₂, each have a shift that is fitted to measured formation enthalpies.", "A label such as O1 counts that element's sites, in the structure's order.", "The formation energy is relative to bcc Na, bcc Li, Mn's fitted energy and O₂'s fitted energy.", "Our list of phases has no other structure of this formula, so none was compared.", "In our tests on oxides, the gap in r²SCAN with a U missed measured ones by 0.5 eV on average, and was about as often too wide as too narrow.", "r²SCAN+U can choose the wrong magnetic order, or give one to a crystal that really has none."], "values": {"formation_energy_eV_per_atom": -1.935, "energy_above_hull_meV_per_atom": 40, "band_gap_eV": 1.59, "gap_is_direct": false, "least_direct_gap_eV": 1.96, "density_g_per_cm3": 3.15, "volume_Å3_per_atom": 10.47, "magnetic_order": "ferromagnetic", "kind_of_order_is_decided_in_this_method": true, "net_moment_μB_per_formula_unit": 3.0, "dimensions_of_bonding": 3, "is_polar": false, "nearest_neighbours_Å": {"Li–O": 1.86, "Mn–O": 1.92, "Na–O": 2.27}, "neighbours": {"Na": "5 O (2 at 2.27, 1 at 2.30 and 2 at 2.37 Å)", "Li": "4 O (2 at 1.86, 1 at 1.88 and 1 at 1.95 Å) [LiO₄, with angles of 93, 107, 108 and 144°]", "Mn": "6 O (2 at 1.92 and 4 at 1.98 Å) [MnO₆ octahedron, angles 81 to 99°]", "O1": "3 Li (2 at 1.86 and 1 at 1.95 Å), 1 Mn at 1.92 Å and 2 Na at 2.27 Å", "O2": "1 Li at 1.88 Å, 2 Mn at 1.98 Å and 3 Na (1 at 2.30 and 2 at 2.37 Å)"}, "shortest_distances_of_other_pairs_Å": {"Li–Li": 2.27, "Li–Mn": 2.68, "Na–Li": 2.77, "Na–Na": 2.95, "Mn–Mn": 3.02, "Na–Mn": 3.11}, "lowest_mixture_of_other_formulas": [{"formula": "Na3LiMn2O6", "space_group": "C2/m", "share_of_atoms": 0.667, "formation_energy_eV_per_atom": -2.026, "structure_is_from": "Alexandria"}, {"formula": "Li2O", "space_group": "Fm-3m", "share_of_atoms": 0.25, "formation_energy_eV_per_atom": -2.031, "structure_is_from": "the Materials Project"}, {"formula": "Na2O", "space_group": "Fm-3m", "share_of_atoms": 0.083, "formation_energy_eV_per_atom": -1.406, "structure_is_from": "the Materials Project"}], "energy_above_that_mixture_meV_per_atom": 40}, "structure": {"cell": {"a": 10.635, "b": 3.017, "c": 7.529, "beta": 128.72}, "sites": [["Na", "4i", 0.1729, 0, 0.7869], ["Li", "4i", 0.3452, 0, 0.6241], ["Mn", "2a", 0, 0, 0], ["O", "4i", 0.2093, 0, 0.2922], ["O", "4i", 0.4401, 0, 0.1047]], "relaxed_in": "r²SCAN+U (U = 1.7 eV on Mn)", "before_relaxation": {"source": "a calculated one from the Alexandria database", "space_group": "C2/m", "cell": {"a": 10.827, "b": 3.085, "c": 7.582, "beta": 128.18}, "sites": [["Na", "4i", 0.1758, 0, 0.7885], ["Li", "4i", 0.3452, 0, 0.6232], ["Mn", "2a", 0, 0, 0], ["O", "4i", 0.2084, 0, 0.2914], ["O", "4i", 0.4409, 0, 0.1076]]}}, "notes_on_the_results": {"notes": ["Through its 5 O, Na shares edges with 4 Na, 1 Li and 3 Mn, and corners with 7 Li and 2 Mn. Through its 4 O, Li shares edges with 1 Na, 2 Li and 2 Mn, and corners with 7 Na, 2 Li (Li–O–Li 108°) and 1 Mn. Through its 6 O, Mn shares edges with 6 Na, 4 Li and 2 Mn, and corners with 4 Na and 2 Li.", "Occupations of the d shells' natural orbitals, out of 1 for each spin, with U = 1.7 eV on Mn: Mn, majority 1.00 × 2, 0.99, 0.52, 0.49 and minority 0.32, 0.30, 0.15, 0.14, 0.09.", "The band gap is indirect, from the zone-boundary point k = (1, 0, 0) to a point near k = (0.68, 0.31, −0.57). Both edges of the gap belong to the majority spin. The least direct gap within one spin lies at the zone-boundary point k = (1, 0, 0). Here k is in the reciprocal axes of the conventional cell."]}, "run_times": {"relaxation_and_ground_state": ["The learned potential PET-OMat, first guess at the structure, which DFT may not use (9 atoms): 9 s on 4 vCPUs (Intel Xeon).", "r²SCAN+U single point, 10 runs: from 7 s (9 atoms, 81 k-points, light settings) to 14 s (18 atoms, 40 k-points, spin-polarised, light settings) on 4 vCPUs (Intel Xeon), summing to 1.9 min.", "r²SCAN+U single point, 7 runs (spin-polarised): from 7 s (36 atoms, 20 k-points, light settings) to 26 s (18 atoms, 240 k-points) on 16 vCPUs, summing to 93 s.", "r²SCAN+U relaxation (9 atoms, 108 k-points, spin-polarised, 6 steps): 11 s on 16 vCPUs (Intel Xeon).", "r²SCAN+U single point with band energies, 3 runs (9 atoms, 480 k-points, spin-polarised): from 8 s (bands at 15 k-points) to 17 s (bands at 169 k-points) on 16 vCPUs (Intel Xeon), summing to 35 s.", "Together these used 45 vCPU-minutes."]}}